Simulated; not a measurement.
{"formula": "Ca3Au3Si", "space_group": "C2/m", "property": "Bader charges", "method": {"name": "r²SCAN, with Bader's analysis of the density", "program": "our DFT code", "known_error": "In our tests on over 100 crystals, our DFT code's and VASP's mean charges of an element differed by 0.01 e in the median, and by about 0.3 e at most, in perchlorates, where our DFT code's match a calculation with all the electrons."}, "notes": ["Sites are numbered by element in the order of the structure's list, and are given only where an element's atoms differ by 0.05 e or more.", "A Bader charge is not an oxidation state: in a salt it's usually smaller, and in an alloy it also counts how the atoms share the space.", "Our own script averages the atoms' charges, and gives any maximum of the density on a bond between two like atoms of a non-metal or metalloid to those atoms.", "Electrons between the atoms, as in an electride, count as an atom's unless the density has a maximum there.", "The values leave out spin–orbit coupling."], "structure": {"cell": {"a": 10.823, "b": 4.261, "c": 15.104, "beta": 109.61}, "sites": [["Ca", "4i", 0.0287, 0, 0.3902], ["Ca", "4i", 0.1032, 0, 0.9196], ["Ca", "4i", 0.2505, 0, 0.2341], ["Au", "4i", 0.3517, 0, 0.4554], ["Au", "4i", 0.3839, 0, 0.9217], ["Au", "4i", 0.459, 0, 0.7589], ["Si", "4i", 0.2602, 0, 0.606]], "relaxed_in": "r²SCAN", "starting_structure": "a calculated one from the Alexandria database"}, "values": {"mean_charges_e": {"Ca": 1.41, "Au": -1.4, "Si": -0.03}, "charges_of_unlike_sites_e": {"Au1": -1.28, "Au2": -1.38, "Au3": -1.54}, "mean_basin_volumes_Å3": {"Ca": 14.5, "Au": 33.5, "Si": 19.8}}, "ground_state": {"method": "r²SCAN", "program": "our DFT code", "energy_above_hull_meV_per_atom": 52, "magnetic_order": "none"}, "run_times": {"this_property": ["Our DFT code, r²SCAN single point with Bader charges (14 atoms, 288 k-points): 17 s on 16 vCPUs (AMD EPYC)."]}}